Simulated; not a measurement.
{"formula": "Y4PNSe2", "space_group": "P2/m", "property": "relaxed structure and formation energy", "method": {"name": "r²SCAN", "program": "dft", "known_error": "On compounds other than oxides and halides in our tests, it missed measured formation enthalpies by 0.06 eV per atom and volumes by 1.6% on average. Its competing phases and elements may have used any of our builds. Put on one zero, their energies agreed within 0.13 meV per atom in nine of ten, but about one magnetic run in fifty ended in another state."}, "notes": ["A learned potential took the relaxation's first steps, and DFT finished it. No distortion of lower symmetry was looked for, except any that an order of spins or orbitals brings, so the crystal may be unstable against one.", "The hull is built from a list of measured and predicted phases of these elements, in the same method. Most of those were relaxed by a learned potential and then loosely by DFT, which in a few left the potential's cell as it was.", "In our tests the cohesive energies of 22 transition metals missed by 0.4 eV per atom on average, and a compound carries its elements' errors in proportion.", "The states at the Fermi level are averaged over about 0.1 eV.", "A label such as Y1 counts that element's sites, in the structure's order.", "Our list of phases has no other structure of this formula, so none was compared."], "structure": {"cell": {"a": 6.706, "b": 3.857, "c": 6.938, "beta": 108.67}, "sites": [["Y", "2m", 0.2818, 0, 0.7924], ["Y", "2n", 0.261, 0.5, 0.2152], ["P", "1a", 0, 0, 0], ["N", "1e", 0.5, 0.5, 0], ["Se", "1f", 0, 0.5, 0.5], ["Se", "1g", 0.5, 0, 0.5]], "relaxed_in": "r²SCAN", "before_relaxation": {"source": "a calculated one from the Alexandria database", "space_group": "P2/m", "cell": {"a": 6.718, "b": 3.867, "c": 6.975, "beta": 108.62}, "sites": [["Y", "2m", 0.2813, 0, 0.7928], ["Y", "2n", 0.2609, 0.5, 0.2146], ["P", "1a", 0, 0, 0], ["N", "1e", 0.5, 0.5, 0], ["Se", "1f", 0, 0.5, 0.5], ["Se", "1g", 0.5, 0, 0.5]]}}, "values": {"formation_energy_eV_per_atom": -1.937, "energy_above_hull_meV_per_atom": 88, "cohesive_energy_eV_per_atom": 5.65, "band_gap_eV": 0.0, "states_at_fermi_level_per_eV_per_atom": 0.3, "unenhanced_sommerfeld_coefficient_mJ_per_K2_per_mol_of_atoms": 0.72, "density_g_per_cm3": 5.45, "volume_Å3_per_atom": 21.25, "magnetic_order": "none", "dimensions_of_bonding": 3, "is_polar": false, "nearest_neighbours_Å": {"Y–N": 2.52, "Y–P": 2.71, "Y–Se": 2.86}, "neighbours": {"Y1": "2 N at 2.57 Å, 1 P at 2.72 Å, 3 Se (1 at 2.86 and 2 at 2.99 Å) and 5 Y (1 at 3.39, 2 at 3.55 and 2 at 3.64 Å) [YN₂PSe₃ octahedron, angles 80 to 97°]", "Y2": "1 N at 2.52 Å, 2 P at 2.71 Å, 3 Se (2 at 2.86 and 1 at 3.03 Å) and 4 Y (2 at 3.55 and 2 at 3.64 Å) [YNP₂Se₃ octahedron, angles 82 to 95°]", "P": "6 Y (4 at 2.71 and 2 at 2.72 Å)", "N": "6 Y (2 at 2.52 and 4 at 2.57 Å)", "Se1": "6 Y (4 at 2.99 and 2 at 3.03 Å)", "Se2": "6 Y at 2.86 Å"}, "lowest_mixture_of_other_formulas": [{"formula": "Y4PSe3", "space_group": "Cmmm", "share_of_atoms": 0.5, "formation_energy_eV_per_atom": -2.047, "structure_is_from": "Alexandria"}, {"formula": "YN", "space_group": "Fm-3m", "share_of_atoms": 0.25, "formation_energy_eV_per_atom": -1.959, "structure_is_from": "the Materials Project"}, {"formula": "Y2PSe", "space_group": "R-3m", "share_of_atoms": 0.25, "formation_energy_eV_per_atom": -2.048, "structure_is_by_analogy": true}], "energy_above_that_mixture_meV_per_atom": 88}, "notes_on_the_results": {"notes": ["Through its 1 P, 2 N and 3 Se, Y1 shares edges with 12 Y, and corners with 6 Y (Y–N/P/Se–Y 180°). Through its 2 P, 1 N and 3 Se, Y2 shares edges with 12 Y, and corners with 6 Y (Y–N/P/Se–Y 180°).", "The formation energy is relative to hcp Y (ferromagnetic in r²SCAN, unlike the real metal; the moments lower that metal by about 40 meV per Y atom), black P (measured enthalpies usually start from red P or else from white P, which lies higher), N₂ molecules and trigonal Se.", "No lower state came from starting with parallel spins. The first, coarse run had moments, which died in the relaxation."]}, "run_times": {"relaxation_and_ground_state": ["The learned potential PET-MAD, first guess at the structure, which DFT may not use (8 atoms): 10 s on 4 vCPUs (Intel Xeon).", "r²SCAN single point, 4 runs (8 atoms): from 7 s (200 k-points, light settings) to 28 s (200 k-points, spin-polarised, light settings) on 4 vCPUs, summing to 59 s.", "r²SCAN single point (8 atoms, 490 k-points): 8 s on 16 vCPUs (AMD EPYC).", "r²SCAN relaxation (8 atoms, 240 k-points, spin-polarised, 5 steps): 11 s on 16 vCPUs (AMD EPYC).", "r²SCAN single point with band energies (8 atoms, 250 k-points, bands at 388 k-points): 10 s on 16 vCPUs (AMD EPYC).", "Together these used 12 vCPU-minutes."]}}